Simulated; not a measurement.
{"step": "the O vacancy + H₂ → 2 H on its cations", "site": "a vacancy of O", "place": "1.3 Å into the amorphous Al₂O₃ from interface 1, orthorhombic Hf₀.₅Zr₀.₅O₂(100) under amorphous Al₂O₃", "stack": "orthorhombic Hf₀.₅Zr₀.₅O₂(100) on amorphous Al₂O₃", "series": ["the reactions of one O vacancy (at O223, a vacancy of O) in a stack of orthorhombic Hf₀.₅Zr₀.₅O₂(100) on amorphous Al₂O₃, by the reagent", "the step the O vacancy + H₂ → 2 H on its cations, at the O vacancy of amorphous Al₂O₃ in a stack of orthorhombic Hf₀.₅Zr₀.₅O₂(100) on amorphous Al₂O₃, by its depth at interface 1, orthorhombic Hf₀.₅Zr₀.₅O₂(100) under amorphous Al₂O₃"], "model": "The clean cell has 285 atoms and is 11.3 × 11.3 Å in the plane. It repeats 13 Å of orthorhombic Hf₀.₅Zr₀.₅O₂ and 11 Å of amorphous Al₂O₃, with no vacuum. The periodic stack has 13 Å of orthorhombic Hf₀.₅Zr₀.₅O₂(100), at its own lattice, and 11 Å of amorphous Al₂O₃, with two abrupt interfaces and no hydrogen. The crystal's longest axis is normal to the interfaces, so it is polarised along them, and not across them. The glass was melted and quenched between the crystal's faces, with springs to keep the crystal whole, on the learned potential NEP89, and then annealed on the learned potential PET-MAD, while a restraint kept the layers from polarising along the normal. This one was chosen from 8 that r²SCAN relaxed, by their energies, gaps, built-in fields and odd coordinations. It was made with Hf, of which Zr then replaced half, in an ordered pattern. r²SCAN aged it by keeping whichever of 322 local disturbances lowered it, and relaxed its atoms and its period. The disorder of so small a cell leaves a built-in field of about 0.3 V/nm in the orthorhombic Hf₀.₅Zr₀.₅O₂, in r²SCAN. It is one model of many possible local structures.", "method": "Plane-wave PAW DFT in our DFT code, with waves that fade out about a cutoff of 510 eV and end at 561, the one k-point (¼, ¼, ¼) and 0.01 eV of Gaussian smearing. A model of springs sketched routes for this step, with its possible partners and the sides from which they meet. A learned potential followed those, and proposed 2 routes. The meta-GGA r²SCAN took a single point at each one's top, and relaxed the ends of each, with all atoms free in a fixed lattice. It ran a climbing-image nudged elastic band of five inner images on 1 of them. The screened hybrid HSE06 then relaxed that route's ends and band again. The values in the double range-separated hybrid HISS are single points on HSE06's structures. The values in r²SCAN+rVV10 and the GGA RPBE are single points on r²SCAN's structures. The periodic images of each stage's fitted dipole are removed by this study's own model of layered dielectrics. Every functional's start, top and end were solved with a search for lower electronic states. This is one step at one site of one model, and another mechanism can be lower. The energies have no vibrations, tunnelling or temperature.", "known_errors": "Against 10 measured activation energies of H₂'s reaction with dangling bonds and of the H's loss, with zero-point terms, HSE06 was 0.35 eV off on average (16% of their size). That missed our marks, but beat predicting no change between like cases. The others' mean misses were: HISS 0.36 eV (17%), r²SCAN 0.39 eV (18%). At the Si and Ge of a channel, its barriers counted from H₂ in the gas were on average 0.33 eV too low (21%), and its energies to free an H atom 0.48 eV too high (18%). Some of the measured barriers count from H₂ dissolved in the oxide, which could move that first error by 0.1 eV (6%) either way. Those are all in Si, SiGe, SiC or SiO₂, and no other material's, passivant's or step's energy was checked. In 162 cases drawn at random, a wider search from another seed found a top over 0.1 eV lower in r²SCAN for 11, by up to 1.05 eV (65% of its barrier). In 124 cases, VASP's r²SCAN barrier on the same structures differed by 0.01 eV on average (0.9%). A site alone was relaxed once from the clean stack's structure, with no search for lower forms. ", "notes": ["In r²SCAN the start's H₂ is stretched, so it is bound to the site and not free.", "In r²SCAN another route's start, with the reactants placed otherwise, lies 0.26 eV under this one's, so the barrier from there is that much higher."], "conventions": "The reaction energy is the end's less the start's. Each is this route's own local minimum, with the reactants or the products side by side, and their lowest form can lie well under it. Atoms keep their numbers in the clean stack, but for added ones and the site's own H, which follow those, and z runs across the layers. Each near atom is given in one periodic image, so a bond may cross the cell's edge. An IAO charge is an atom's charge in our DFT code's intrinsic atomic orbitals.", "bonds_in_HSE06": {"broken": ["H286–H287"], "formed": ["Al172–H286", "Al172–H287", "Al196–H287"]}, "barrier_eV": {"HSE06": 0.14, "HISS": 0.14, "r²SCAN": 0.1, "r²SCAN+rVV10": 0.11, "RPBE": 0.2}, "reverse_barrier_eV": {"HSE06": 2.17, "HISS": 2.35, "r²SCAN": 2.17, "r²SCAN+rVV10": 2.15, "RPBE": 2.04}, "reaction_energy_eV": {"HSE06": -2.03, "HISS": -2.21, "r²SCAN": -2.08, "r²SCAN+rVV10": -2.05, "RPBE": -1.84}, "eV over the neutral site alone and H₂ in the gas": {"start": {"HSE06": 1.52, "HISS": 1.53, "r²SCAN": 1.44, "r²SCAN+rVV10": 1.32, "RPBE": 1.81}, "top": {"HSE06": 1.66, "HISS": 1.67, "r²SCAN": 1.53, "r²SCAN+rVV10": 1.43, "RPBE": 2.01}, "end": {"HSE06": -0.5, "HISS": -0.68, "r²SCAN": -0.64, "r²SCAN+rVV10": -0.73, "RPBE": -0.03}}, "agreement_of_the_functionals": {"spread_of_the_barrier": "0.10 eV, or 71% of HSE06's barrier", "all_give_the_reaction_energy_one_sign": true}, "paths": {"HSE06": {"distance_along_it_angstrom": [0.0, 0.71, 1.37, 2.05, 2.66, 3.34, 4.02], "uncorrected_energy_eV": [0.0, 0.05, 0.14, -0.74, -1.65, -1.98, -2.03], "lengths_angstrom": {"Al172–H286": [2.46, 2.49, 2.52, 2.56, 2.54, 2.39, 1.89], "Al172–H287": [2.14, 2.15, 1.96, 1.69, 1.63, 1.64, 1.71], "Al188–H286": [3.25, 2.79, 2.28, 2.01, 1.79, 1.82, 2.04], "Al196–H286": [3.09, 3.08, 2.86, 2.82, 2.76, 2.47, 2.46], "Al196–H287": [2.36, 2.31, 2.11, 1.83, 1.75, 1.77, 1.75], "H286–H287": [0.77, 0.77, 0.86, 1.42, 1.86, 2.09, 2.14]}}, "r²SCAN": {"distance_along_it_angstrom": [0.0, 0.59, 1.08, 1.76, 2.49, 3.13, 3.76], "uncorrected_energy_eV": [0.0, 0.04, 0.1, -0.61, -1.69, -2.02, -2.08], "lengths_angstrom": {"Al172–H286": [2.47, 2.46, 2.47, 2.5, 2.47, 2.35, 1.86], "Al172–H287": [2.1, 2.1, 1.94, 1.69, 1.63, 1.65, 1.71], "Al188–H286": [3.27, 2.88, 2.54, 2.3, 1.9, 1.84, 2.04], "Al196–H286": [3.06, 3.04, 2.86, 2.81, 2.75, 2.46, 2.47], "Al196–H287": [2.34, 2.27, 2.11, 1.81, 1.73, 1.77, 1.74], "H286–H287": [0.78, 0.79, 0.86, 1.42, 1.9, 2.1, 2.14]}}}, "hydrogen's_vibrations_in_r²SCAN": {"moving_atoms_with_all_others_held": ["H286", "H287"], "harmonic_modes_per_cm": {"start": [440, 598, 773, 998, 1232, 3730], "top": [182, 455, 993, 1143, 1405, 2598], "end": [798, 854, 963, 1058, 1328, 1715], "H₂ in the gas": [4437]}, "note": "The top's unstable mode needs atoms that are held here, so it isn't among these, and the top's zero-point term keeps a mode too many.", "zero_point_energy_to_add_eV": {"barrier": {"H": -0.062, "D": -0.044}, "top_over_H₂_in_the_gas": {"H": 0.14, "D": 0.1}, "reverse_barrier": {"H": 0.004, "D": 0.003}, "reaction_energy": {"H": -0.065, "D": -0.046}}}, "rates": {"about": "Estimates as (kT/h) exp(−barrier/kT), with any zero-point term above, and with no entropy or tunnelling. They are for atoms that already lie as at that end, so the supply of a reactant isn't in them. A barrier under 0.15 eV has none, nor has a path with no top between its ends, or an end that is held or that lies over a dip. The isotope ratio is from the harmonic partition functions of the modes above. An error of 0.1 eV is a factor of 18 at 125 °C, and of 6 at 400 °C.", "reverse at 125 °C": {"log10_per_second": {"HSE06": -14.6, "HISS": -16.9, "r²SCAN": -14.6, "r²SCAN+rVV10": -14.3, "RPBE": -13.0}, "spread_in_decades": 3.9, "rate_over_that_with_D_for_every_moving_H": 0.8}, "reverse at 400 °C": {"log10_per_second": {"HSE06": -3.1, "HISS": -4.5, "r²SCAN": -3.1, "r²SCAN+rVV10": -3.0, "RPBE": -2.2}, "spread_in_decades": 2.3, "rate_over_that_with_D_for_every_moving_H": 0.8}}, "electrons_in_HSE06": {"gap of orthorhombic Hf₀.₅Zr₀.₅O₂, eV": 5.57, "start": {"iao_charges": {"H286": 0.06, "H287": 0.0, "Al172": 0.88, "Al196": 0.98, "Al188": 1.18}, "localised orbitals over the valence edge of orthorhombic Hf₀.₅Zr₀.₅O₂": [{"eV": 2.43, "spin": "both", "filling": 1.0, "largest_shares": {"Al172": 0.25, "Al196": 0.2, "H287": 0.11, "O146": 0.07}}]}, "top": {"iao_charges": {"H286": -0.1, "H287": 0.02, "Al172": 0.93, "Al196": 1.04, "Al188": 1.21}, "localised orbitals over the valence edge of orthorhombic Hf₀.₅Zr₀.₅O₂": [{"eV": 2.57, "spin": "both", "filling": 1.0, "largest_shares": {"Al172": 0.2, "H287": 0.16, "H286": 0.15, "Al196": 0.15}}]}, "end": {"iao_charges": {"H286": -0.29, "H287": -0.26, "Al172": 1.15, "Al196": 1.23, "Al188": 1.16}, "localised orbitals over the valence edge of orthorhombic Hf₀.₅Zr₀.₅O₂": [{"eV": 0.56, "spin": "both", "filling": 1.0, "largest_shares": {"H286": 0.27, "H287": 0.25, "O241": 0.05}}]}}, "ends_in_HSE06": {"start": [{"atom": "H286", "bonds_angstrom": {"H287": 0.77, "Hf50": 2.078}, "bond_angles_degrees": [90.3]}, {"atom": "H287", "bonds_angstrom": {"H286": 0.77}}, {"atom": "Al172", "bonds_angstrom": {"O228": 1.793, "O217": 1.843, "O261": 2.029}, "bond_angles_degrees": [80.8, 97.4, 107.5]}, {"atom": "Al196", "bonds_angstrom": {"O241": 1.841, "O236": 1.85, "O140": 1.97, "O219": 2.084}, "bond_angles_degrees": [81.1, 82.7, 86.8, 96.7, 138.2, 161.1]}, {"atom": "Al188", "bonds_angstrom": {"O265": 1.799, "O143": 1.803, "O146": 1.835, "O219": 1.906, "O139": 1.962}}], "end": [{"atom": "H286", "bonds_angstrom": {"Al172": 1.886, "Hf50": 2.351}, "bond_angles_degrees": [149.3]}, {"atom": "H287", "bonds_angstrom": {"Al172": 1.711, "Al196": 1.745}, "bond_angles_degrees": [130.3]}, {"atom": "Al172", "bonds_angstrom": {"H287": 1.711, "O228": 1.807, "O217": 1.849, "H286": 1.886, "O261": 1.924}}, {"atom": "Al196", "bonds_angstrom": {"H287": 1.745, "O236": 1.834, "O241": 1.838, "O140": 1.92, "O219": 1.938}}, {"atom": "Al188", "bonds_angstrom": {"O143": 1.804, "O265": 1.823, "O146": 1.856, "O139": 1.934, "O219": 1.947}}]}, "near_atoms_in_HSE06_angstrom": {"start": {"H287": [-0.28, -0.25, -0.39], "H286": [-0.73, -0.19, -1.01], "Al172": [-1.16, 1.01, 1.1], "Al196": [0.66, -1.19, 1.56], "Al188": [2.11, 0.91, 0.11], "Hf50": [0.65, -1.26, -2.13], "O261": [-1.71, 1.75, -0.71], "O140": [1.13, -2.3, 0.0], "O143": [2.13, -0.31, -1.21], "O235": [-1.01, -2.3, -1.4], "O146": [1.41, 2.09, 1.33], "O139": [1.37, 2.24, -1.14], "O219": [2.58, -0.39, 1.42], "O122": [-0.29, 0.31, -2.88], "O236": [-0.73, -2.41, 1.66], "Al167": [-0.51, -3.3, 0.01], "O274": [-3.12, -0.63, -0.84], "O228": [-2.63, 0.33, 1.87], "Zr45": [-0.41, 2.45, -2.26], "O217": [-1.44, 2.77, 1.57], "O241": [1.02, -1.12, 3.36], "Al170": [1.05, 3.61, 0.27], "Al192": [-3.78, -0.54, 0.81], "O265": [3.72, 1.4, -0.52], "Al200": [-2.74, 3.15, 0.18], "Al154": [2.66, -3.3, 0.26], "O243": [-1.16, 0.82, 4.36], "Al187": [2.75, -0.66, 3.61], "Al185": [0.04, -0.47, 4.7]}, "top, those over 0.1 Å from the start": {"H287": [0.0, 0.0, 0.0], "H286": [0.15, 0.22, -0.82], "Al172": [-1.28, 1.0, 1.1], "O143": [2.3, -0.38, -1.22], "O235": [-0.98, -2.13, -1.32]}, "end, those over 0.1 Å from the start": {"H287": [-0.15, 0.11, 1.95], "H286": [0.12, 0.17, -0.18], "Al172": [-1.18, 1.0, 0.91], "Al196": [0.78, -1.33, 1.64], "Al188": [2.03, 0.88, 0.01], "Hf50": [0.64, -1.21, -2.01], "O143": [2.27, -0.4, -1.23], "O235": [-1.02, -2.15, -1.27], "O146": [1.32, 2.03, 1.28], "O219": [2.48, -0.43, 1.38], "O241": [1.1, -1.28, 3.45], "Al187": [2.77, -0.71, 3.72]}}, "run_times": ["r²SCAN relaxation in our DFT code (285 atoms): 179 s on 16 vCPUs (AMD EPYC).", "r²SCAN single point with a search for lower states in our DFT code, 5 runs (284 to 286 atoms): 318 to 1,162 s each on 16 vCPUs (AMD EPYC, AMD EPYC 9755, Intel Xeon).", "sketches of the reaction's routes from a model of springs: 3 s on 2 vCPUs (AMD EPYC).", "searches for saddles and their ends with a learned potential, and not DFT (286 atoms): 66 s on one shared H100.", "r²SCAN single point in our DFT code, 2 runs (286 atoms): 62 to 401 s each on 16 vCPUs (AMD EPYC, Intel Xeon).", "r²SCAN relaxation of a reaction's end in our DFT code, 5 runs (284 to 286 atoms): 131 to 420 s each on 16 vCPUs (AMD EPYC, Intel Xeon).", "r²SCAN elastic band in our DFT code (286 atoms): 1,721 s on 16 vCPUs (Intel Xeon).", "HSE06 relaxation in our DFT code (285 atoms): 685 s on 16 vCPUs (AMD EPYC).", "HSE06 single point with a search for lower states in our DFT code (285 atoms): 51 s on one H200.", "HSE06 relaxation of a reaction's end in our DFT code, 3 runs (284 to 286 atoms): 625 to 1,032 s each on 16 vCPUs (AMD EPYC, AMD EPYC 9755, Intel Xeon).", "HSE06 elastic band in our DFT code (286 atoms): 4,039 s on 32 vCPUs (AMD EPYC).", "HSE06 single point with a search for lower states in our DFT code, 4 runs (284 to 286 atoms): 1,045 to 1,238 s each on 32 vCPUs (AMD EPYC).", "HISS single point with a search for lower states in our DFT code, 4 runs (284 to 286 atoms): 1,085 to 4,161 s each on 32 vCPUs (AMD EPYC, Intel Xeon).", "HISS single point with a search for lower states in our DFT code (285 atoms): 72 s on one H200.", "RPBE single point with a search for lower states in our DFT code, 5 runs (284 to 286 atoms): 150 to 220 s each on 16 vCPUs (AMD EPYC, Intel Xeon).", "r²SCAN+rVV10 single point with a search for lower states in our DFT code, 5 runs (284 to 286 atoms): 176 to 578 s each on 16 vCPUs (AMD EPYC, Intel Xeon).", "r²SCAN displacements of hydrogen in our DFT code, 3 runs (286 atoms): 530 to 953 s each on 16 vCPUs (AMD EPYC, Intel Xeon, Intel Xeon 6975P-C)."]}